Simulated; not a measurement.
{"formula": "Mg3Bi2", "space_group": "P-3m1", "property": "electronic permittivity and Born charges", "method": {"name": "HSE06 perturbation theory, with the ions held, on the structure from r²SCAN+rVV10", "program": "dft", "known_error": "In our tests of HSE06 on 19 crystals without moments, the electronic permittivity was typically 2% from the measured one, and at worst 35% too low."}, "notes": ["The structure's stability wasn't tested in HSE06.", "The remaining notes are on the crystal's structure and ground state.", "Without spin–orbit coupling, the gap in r²SCAN+rVV10 of a compound of Pb, Bi or Po can be far wider than the real one, as it is in PbTe and Bi₂Te₃.", "With spin–orbit coupling a gap in r²SCAN+rVV10 is usually too narrow, so it needn't be nearer the real one than the gap without."], "caution": "Some of these results are doubtful; see the notes after them.", "structure": {"cell": {"a": 4.647, "c": 7.373}, "sites": [["Mg", "1a", 0, 0, 0], ["Mg", "2d", "1/3", "2/3", 0.3711], ["Bi", "2d", "1/3", "2/3", 0.7773]], "relaxed_in": "r²SCAN+rVV10", "starting_structure": "a calculated one from the Materials Project"}, "values": {"electronic_permittivity": null, "refractive_index": null, "principal_refractive_indices": null, "birefringence": null, "reflectance_below_the_gap": null, "electronic_polarisability_Å3_per_formula_unit": null, "electronic_permittivity_tensor": null, "born_charges_e": null}, "ground_state": {"method": "r²SCAN+rVV10", "program": "dft", "energy_above_hull_meV_per_atom": 0, "magnetic_order": "none"}, "notes_on_the_results": {"notes": ["The numbers that follow are only as calculated, and are too unsure to count as results. The response to a field didn't converge with the k-points of our usual mesh, nor with those of a finer one.", "Electronic permittivity ε∞, with the ions held: 14.05 in the plane of a and b and 17.13 along c, with a mean of 15.08. Well below the gap and above the vibrations, the mean gives a refractive index of 3.883, and the birefringence is 0.391, with the higher index for a field along c.", "Born charges in e, as means over directions: Mg1 +3.42, Mg2 +1.83, Bi −3.54.", "Where the gap without exact exchange is narrow or closed, as it is here, HSE06's electronic permittivity can be far off.", "Spin–orbit coupling closes the gap in r²SCAN+rVV10, so these values, which leave it out, may be far off."]}, "run_times": {"this_property": ["HSE06 single point (5 atoms, 75 k-points): 16 s on 16 vCPUs (AMD EPYC).", "HSE06 DFPT permittivity and Born charges with their ground state (5 atoms, 75 k-points, 1,152-point k-mesh for the field's response in a reduced basis, 18-point k-mesh for the exact exchange in that response): 4.6 min on 32 vCPUs (Intel Xeon).", "HSE06 DFPT permittivity and Born charges with their ground state (5 atoms, 288 k-points): 18 min on 16 vCPUs (AMD EPYC).", "Together these used 7.2 vCPU-hours."]}}